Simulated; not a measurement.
{"formula": "C23H40N2O5", "space_group": "P1", "property": "relaxed structure and formation energy", "method": {"name": "r²SCAN+rVV10", "program": "dft", "known_error": "On molecular and organic crystals with hydrogen in our tests, none with a Hubbard U, it put 14 formation energies 0.1 eV per atom below their measured enthalpies, and made volumes 5% too small, on average. Its competing phases and elements may have used any of our builds. Put on one zero, their energies agreed within 0.13 meV per atom in nine of ten, but about one magnetic run in fifty ended in another state."}, "notes": ["The hull is built from a list of measured and predicted phases of these elements, in the same method. Most of those were relaxed by a learned potential and then loosely by DFT, which in a few left the potential's cell as it was.", "The formation energy leaves out zero-point energy, which matters with so much hydrogen, and in our tests those of compounds rich in N–H bonds lay 0.06 to 0.19 eV per atom below their measured enthalpies.", "The cohesive energy is relative to free atoms, and not to free molecules.", "An organic compound can lie far above the hull and still keep, since its bonds change only over high barriers.", "The groups are judged by their atoms' distances, and leave out bonds to metals.", "A label such as C1 counts that element's sites, in the structure's order.", "The formation energy is relative to graphite, H₂ molecules, O₂ molecules and N₂ molecules.", "Our list of phases has no other structure of this formula, so none was compared.", "In a crystal of molecules, the gap in r²SCAN+rVV10 was typically 35 to 45% narrower than by G₀W₀ in our tests."], "caution": "Some of these results are doubtful; see the notes after them.", "structure": {"cell": {"a": 4.979, "b": 9.464, "c": 13.382, "alpha": 73.79, "beta": 86.24, "gamma": 80.28}, "sites": [["C", "1a", 0, 0, 0], ["C", "1a", -0.0032, 0.2609, 0.5389], ["C", "1a", 0.0059, 0.4509, 0.3665], ["C", "1a", 0.0347, 0.9952, 0.8054], ["C", "1a", 0.0322, 0.458, 0.1716], ["C", "1a", 0.1278, 0.3548, 0.4671], ["C", "1a", 0.1273, 0.1651, 0.6358], ["C", "1a", 0.1839, 0.4249, 0.2733], ["C", "1a", 0.2356, 0.4346, 0.0852], ["C", "1a", 0.2975, 0.9294, 0.0188], ["C", "1a", 0.2089, 0.5168, 0.6812], ["C", "1a", 0.3662, 0.8653, 0.5001], ["C", "1a", 0.3551, 0.9803, 0.3042], ["C", "1a", 0.3727, 0.5152, 0.7723], ["C", "1a", 0.5254, 0.9298, 0.4017], ["C", "1a", 0.6566, 0.0565, 0.4156], ["C", "1a", 0.6617, 0.6658, 0.8131], ["C", "1a", 0.7319, 0.6855, 0.3814], ["C", "1a", 0.7581, 0.8108, 0.7759], ["C", "1a", 0.8689, 0.6147, 0.1398], ["C", "1a", 0.9109, 0.1051, 0.0683], ["C", "1a", 0.9255, 0.8514, 0.833], ["C", "1a", 0.9492, 0.0847, 0.886], ["H", "1a", 0.0364, 0.1935, 0.0517], ["H", "1a", 0.002, 0.6972, 0.1358], ["H", "1a", 0.0584, 0.1807, 0.8648], ["H", "1a", 0.1481, 0.648, 0.3711], ["H", "1a", 0.1298, 0.448, 0.0134], ["H", "1a", 0.0549, 0.6165, 0.6611], ["H", "1a", 0.2578, 0.97, 0.8033], ["H", "1a", 0.1976, 0.0731, 0.3102], ["H", "1a", 0.2396, 0.9566, 0.5242], ["H", "1a", 0.2356, 0.79, 0.4891], ["H", "1a", 0.1062, 0.4192, 0.701], ["H", "1a", 0.2836, 0.3087, 0.2928], ["H", "1a", 0.2547, 0.8915, 0.2946], ["H", "1a", 0.3355, 0.3655, 0.4808], ["H", "1a", 0.333, 0.8759, 0.1014], ["H", "1a", 0.3475, 0.4926, 0.2622], ["H", "1a", 0.3584, 0.3237, 0.1067], ["H", "1a", 0.3649, 0.845, 0.977], ["H", "1a", 0.2468, 0.5127, 0.8425], ["H", "1a", 0.3762, 0.5159, 0.0689], ["H", "1a", 0.4285, 0.0152, 0.9934], ["H", "1a", 0.3389, 0.5138, 0.6127], ["H", "1a", 0.5055, 0.8055, 0.5631], ["H", "1a", 0.4822, 1.0187, 0.2355], ["H", "1a", 0.4994, 0.1409, 0.4341], ["H", "1a", 0.5383, 0.4206, 0.7902], ["H", "1a", 0.6991, 0.1585, 0.0547], ["H", "1a", 0.6844, 0.882, 0.7012], ["H", "1a", 0.7317, 0.1294, 0.8757], ["H", "1a", 0.7665, 0.1074, 0.345], ["H", "1a", 0.7024, 0.6317, 0.1947], ["H", "1a", 0.7985, 0.0154, 0.4798], ["H", "1a", 0.7521, 0.1117, 0.6864], ["H", "1a", 0.7819, 0.6356, 0.0633], ["H", "1a", 0.7864, 0.2518, 0.5285], ["H", "1a", 0.8012, 0.4267, 0.3607], ["H", "1a", 0.8738, 0.9115, 0.0216], ["H", "1a", 0.889, 0.3778, 0.1828], ["H", "1a", 0.9305, 0.045, 0.1508], ["H", "1a", 0.9885, 0.7736, 0.9073], ["O", "1a", 0.3723, 0.1547, 0.6534], ["O", "1a", 0.5134, 0.6398, 0.3865], ["O", "1a", 0.4898, 0.6513, 0.7446], ["O", "1a", 0.7632, 0.8215, 0.3867], ["O", "1a", 0.7247, 0.5709, 0.8937], ["N", "1a", 0.9544, 0.088, 0.7029], ["N", "1a", 0.9749, 0.6062, 0.3676]], "relaxed_in": "r²SCAN+rVV10", "before_relaxation": {"source": "a measured one from the Crystallography Open Database", "space_group": "P1", "cell": {"a": 5.053, "b": 9.812, "c": 13.498, "alpha": 73.64, "beta": 84.65, "gamma": 78.57}, "sites": [["C", "1a", 0, 0, 0], ["C", "1a", 0.0008, 0.2536, 0.542], ["C", "1a", 0.0112, 0.4474, 0.375], ["C", "1a", 0.0379, 0.9918, 0.8063], ["C", "1a", 0.0416, 0.4651, 0.18], ["C", "1a", 0.1272, 0.3495, 0.4736], ["C", "1a", 0.1288, 0.1581, 0.6373], ["C", "1a", 0.1898, 0.4229, 0.2812], ["C", "1a", 0.2527, 0.43, 0.0947], ["C", "1a", 0.2976, 0.9325, 0.0163], ["C", "1a", 0.3358, 0.492, 0.6835], ["C", "1a", 0.3566, 0.8644, 0.5044], ["C", "1a", 0.369, 0.9653, 0.3094], ["C", "1a", 0.4796, 0.4994, 0.7731], ["C", "1a", 0.5255, 0.9182, 0.4072], ["C", "1a", 0.6532, 0.0412, 0.4183], ["C", "1a", 0.7177, 0.6629, 0.814], ["C", "1a", 0.7365, 0.6763, 0.3903], ["C", "1a", 0.7935, 0.8065, 0.7756], ["C", "1a", 0.8944, 0.6092, 0.1483], ["C", "1a", 0.904, 0.1034, 0.0668], ["C", "1a", 0.939, 0.8515, 0.8328], ["C", "1a", 0.9459, 0.0786, 0.8863], ["H", "1a", 0.0112, 0.178, 0.0497], ["H", "1a", 0.0172, 0.676, 0.1351], ["H", "1a", 0.0339, 0.1622, 0.8674], ["H", "1a", 0.118, 0.6356, 0.3738], ["H", "1a", 0.1612, 0.4397, 0.0332], ["H", "1a", 0.1932, 0.5744, 0.6656], ["H", "1a", 0.2358, 0.9696, 0.8048], ["H", "1a", 0.2373, 0.0504, 0.3099], ["H", "1a", 0.2403, 0.9451, 0.5217], ["H", "1a", 0.249, 0.8005, 0.4925], ["H", "1a", 0.2606, 0.4053, 0.7018], ["H", "1a", 0.272, 0.3216, 0.296], ["H", "1a", 0.2794, 0.8894, 0.3057], ["H", "1a", 0.2997, 0.356, 0.4884], ["H", "1a", 0.3241, 0.8873, 0.0885], ["H", "1a", 0.3343, 0.4779, 0.2717], ["H", "1a", 0.3491, 0.3329, 0.1186], ["H", "1a", 0.3497, 0.8614, 0.9783], ["H", "1a", 0.3588, 0.4916, 0.8339], ["H", "1a", 0.3777, 0.4959, 0.0798], ["H", "1a", 0.4061, 0.0062, 0.9923], ["H", "1a", 0.461, 0.4917, 0.6255], ["H", "1a", 0.4736, 0.8136, 0.5602], ["H", "1a", 0.4912, 0.9862, 0.2505], ["H", "1a", 0.5137, 0.1183, 0.4289], ["H", "1a", 0.6331, 0.4209, 0.7884], ["H", "1a", 0.7177, 0.1459, 0.0544], ["H", "1a", 0.7395, 0.8657, 0.7111], ["H", "1a", 0.7531, 0.1141, 0.8806], ["H", "1a", 0.7586, 0.0758, 0.3567], ["H", "1a", 0.7649, 0.6269, 0.202], ["H", "1a", 0.7678, 0.0068, 0.4764], ["H", "1a", 0.7949, 0.0906, 0.6865], ["H", "1a", 0.802, 0.6216, 0.0865], ["H", "1a", 0.8268, 0.2467, 0.5293], ["H", "1a", 0.8329, 0.426, 0.3688], ["H", "1a", 0.8944, 0.9221, 0.0213], ["H", "1a", 0.9107, 0.4005, 0.1892], ["H", "1a", 0.9224, 0.0515, 0.1383], ["H", "1a", 0.9848, 0.7884, 0.897], ["O", "1a", 0.3692, 0.1453, 0.6546], ["O", "1a", 0.5179, 0.6384, 0.3926], ["O", "1a", 0.5704, 0.6387, 0.7445], ["O", "1a", 0.7644, 0.8086, 0.3979], ["O", "1a", 0.7747, 0.5771, 0.8947], ["N", "1a", 0.9569, 0.0835, 0.7045], ["N", "1a", 0.9767, 0.5972, 0.379]]}}, "values": {"formation_energy_eV_per_atom": -0.269, "energy_above_hull_meV_per_atom": 114, "cohesive_energy_eV_per_atom": 4.48, "band_gap_eV": 3.83, "gap_is_direct": true, "least_direct_gap_eV": 3.83, "density_g_per_cm3": 1.18, "volume_Å3_per_atom": 8.52, "magnetic_order": "none", "covalent_groups_of_non_metals_per_formula_unit": {"C23H40N2O5": 1}, "dimensions_of_bonding": 0, "is_polar": true, "nearest_neighbours_Å": {"H–N": 1.02, "C–H": 1.08, "C–O": 1.22}, "neighbours": {"C1 and C5": "1 H at 1.09 to 1.10 Å and 3 C at 1.52 to 1.53 Å", "C2, C19 and C22": "1 H at 1.08 to 1.09 Å and 2 C at 1.33 to 1.49 Å (C–C–C 121 to 126°)", "C3 and C4": "1 H at 1.09 to 1.10 Å, 1 N at 1.45 to 1.46 Å and 2 C at 1.49 to 1.55 Å", "C6": "1 H at 1.09 Å and 2 C at 1.33 and 1.50 Å (C–C–C 124°)", "C7": "1 O at 1.24 Å, 1 N at 1.35 Å and 1 C at 1.48 Å", "C8 and C23": "2 H at 1.09 to 1.10 Å (106 to 107° apart) and 2 C at 1.53 to 1.55 Å (C–C–C 115 to 116°)", "C9, C10, C11, C12, C13, C16, C20 and C21": "3 H at 1.09 Å and 1 C at 1.51 to 1.53 Å", "C14": "2 H at 1.09 Å (108° apart), 1 O at 1.45 Å and 1 C at 1.51 Å (O–C–C 107°)", "C15": "1 O at 1.47 Å and 3 C at 1.52 Å", "C17": "2 O at 1.22 and 1.34 Å and 1 C at 1.47 Å", "C18": "2 O at 1.23 and 1.34 Å and 1 N at 1.34 Å", "H1, H2, H3, H5, H6, H7, H8, H9, H10, H11, H12, H13, H14, H15, H16, H17, H18, H19, H20, H21, H22, H23, H24, H25, H26, H27, H28, H29, H30, H31, H32, H34, H35, H36, H37, H38, H39 and H40": "1 C at 1.08 to 1.10 Å", "H4 and H33": "1 N at 1.02 Å, facing 1 O at 1.83 to 1.92 Å (N–H···O 156 to 179°)", "O1, O2 and O5": "1 C at 1.22 to 1.24 Å", "O3 and O4": "2 C at 1.34 to 1.47 Å (116 to 121° apart)", "N1 and N2": "1 H at 1.02 Å and 2 C at 1.34 to 1.46 Å (C–N–C 122 to 123°)"}, "lowest_mixture_of_other_formulas": [{"formula": "CH4", "space_group": "I-43m", "share_of_atoms": 0.429, "formation_energy_eV_per_atom": -0.258, "structure_is_from": "the Materials Project"}, {"formula": "C", "share_of_atoms": 0.243}, {"formula": "NH3·H2O", "space_group": "Pbca", "share_of_atoms": 0.2, "formation_energy_eV_per_atom": -0.675}, {"formula": "H2O", "space_group": "R-3", "share_of_atoms": 0.129, "formation_energy_eV_per_atom": -1.067, "structure_is_from": "the Materials Project"}], "energy_above_that_mixture_meV_per_atom": 114}, "measured": ["Measured at 100 K: a = 5.053 Å, b = 9.812 Å, c = 13.498 Å, α = 73.64°, β = 84.65° and γ = 78.57° (Mali et al., Organic & biomolecular chemistry, 2011; COD 7151994). The relaxed volume is 5.1% smaller. In the measured cell, the relaxed fractional coordinates put the farthest atom 0.67 Å from its measured place."], "notes_on_the_results": {"notes": ["DFT reaches this structure both by itself and after a learned potential has taken the relaxation's first steps. No distortion of lower symmetry was looked for, except any that an order of spins or orbitals brings, so the crystal may be unstable against one.", "The crystal's relaxation moved far from the starting structure.", "Its volume ends 5% smaller than in the measured structure from which it began. The calculation leaves out thermal and zero-point expansion.", "The strongest bonds, judged by their lengths, form separate C₂₃H₄₀O₅N₂ groups, and the shortest contact between those is H–O at 1.83 Å. Between atoms other than H it is O–N at 2.79 Å.", "No moments survive from a start with parallel spins.", "The band gap is direct, at the zone-boundary point k = (0, 0.5, 0). The valence bands are as high at the zone-boundary point k = (0, 0, 0.5), to within 0.01 eV. Here k is in the reciprocal axes of the conventional cell."]}, "run_times": {"relaxation_and_ground_state": ["The learned potential PET-MAD, first guess at the structure, which DFT may not use (70 atoms): 2.1 min on 4 vCPUs (AMD EPYC).", "r²SCAN+rVV10 single point, 2 runs (70 atoms, spin-polarised): 20 s (24 k-points) and 27 s (20 k-points) on 16 vCPUs (AMD EPYC).", "r²SCAN+rVV10 relaxation, 4 runs (70 atoms): from 15 s (24 k-points, 2 steps) to 64 s (20 k-points, 15 steps) on 16 vCPUs, summing to 2.7 min.", "r²SCAN+rVV10 single point with band energies, 2 runs (70 atoms, 24 k-points): 26 s (bands at 45 k-points) and 40 s (bands at 80 k-points) on 16 vCPUs (AMD EPYC).", "Together these used 81 vCPU-minutes."]}}